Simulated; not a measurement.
{"reaction": "SbCl2(OH) → SbCl2 + OH", "what": "Loss of OH from dichloro(hydroxo)antimony as a radical, in the gas", "ligands": {"OH": "hydroxo"}, "about": "Each species is calculated as one uncharged molecule in vacuum, in its lowest form found, whatever its form in a real solid, liquid or vapour. Molecules are chosen to fill series, and some have never been made.", "series": ["Loss of OH from MCl2(OH) as a radical, in the gas", "Loss of X from SbCl2X as a radical, in the gas", "Loss of OH from Sb(OH)Z2 as a radical, in the gas"], "method": {"program": "The DFT code, in Gaussian basis sets, with all electrons and scalar relativity (X2C).", "structures": "Shapes, conformers and spins were searched with the learned potential OrbMol-v2. The lowest few of each spin were then relaxed in PBE0-D3(BJ), which also gave the harmonic vibrations. That used x2c-TZVPPall on C and H, and the energies' basis on other atoms.", "energies": "Single points on those structures, each with a search for lower electronic states, in x2c-TZVPPall (quadruple zeta from K on) with added diffuse functions, and with no counterpoise correction. Open shells are unrestricted, and so is a singlet where that lowers it. Each species has the spin that is lowest in ωB97M-V, which is the main method. ωB97M(2) is a double hybrid.", "CCSD(T)": "On restricted Hartree–Fock orbitals, in x2c-TZVPPall, plus MP2's change on going to x2c-QZVPPall with added diffuse functions. Hf to Hg instead have cc-pwCVTZ-PP and cc-pwCVQZ-PP, with core potentials. The valence is correlated, with any shells just under it, and the rest is frozen. It isn't extrapolated to a complete basis.", "thermal_terms": "An ideal gas at 1 bar, of rigid rotors with PBE0-D3(BJ)'s unscaled harmonic vibrations. The entropy of modes under about 100 cm⁻¹ is damped by Grimme's formula. Only one conformer counts, so entropies and free energies of floppy molecules are rough. All the methods share these terms, and the spin–orbit shift.", "charges_and_bond_orders": "Intrinsic charges and spin populations come from the DFT code's own form of intrinsic atomic orbitals, and bond orders are Wiberg–Mayer indices in similar orbitals.", "spin_orbit_coupling": "Its shift is that of self-consistent two-component PBE0, in a triple-zeta basis with spin–orbit core potentials on heavy atoms. A light degenerate radical has its first-order lowering instead, and a free F, Cl or Br atom has its hydride's shift plus that lowering (an atom's from the DFT code's built-in PBE atom)."}, "check_against_measurements": "This reaction counts as unchecked, as the check had too few cases like it. On 36 measured main-group bond enthalpies (nearly all to H, halogens or alkyls, and none of them to Ga or In), ωB97M-V is off by a mean of 10 kJ/mol (3.1%), and passes the marks that were set beforehand.", "check_of_the_search": "Of 139 random reactions that were searched again, with 2.5 times the effort and other random starts, 0 of 263 species and 2 of 32 saddles came out over 4 kJ/mol lower. The largest fall in a barrier was 41 kJ/mol (13%). The reaction enthalpies moved by a mean of 0.1 kJ/mol (0.04%). That leaves out 1 whose repeat hadn't ended.", "products_less_reactants": {"enthalpy_at_298_K_kJ_per_mol": {"ωB97M-V": 352.5, "PBE0-D3(BJ)": 344.0, "r²SCAN-D4": 347.7, "ωB97M(2)": 360.9, "CCSD(T)": 352.9}, "agreement": "The 5 values agree on its sign. They span 17 kJ/mol, or 5% of ωB97M-V's.", "its_parts_kJ_per_mol": {"ωB97M-V electronic energy": 364.1, "spin–orbit shift": -2.7, "PBE0-D3(BJ) zero-point energy": -13.0, "heating to 298 K": 4.2}, "PBE0-D3(BJ)_entropy_at_298_K_J_per_mol_K": 149, "ωB97M-V_Gibbs_energy_at_1_bar_kJ_per_mol": {"298 K": 308, "500 K": 278, "700 K": 248}, "D3(BJ)_dispersion's_part_of_PBE0's_value_kJ_per_mol": 4.8}, "the_broken_bond_in_PBE0-D3(BJ)": {"ligand": "OH", "distances_Å": {"Sb–O": 1.932}, "bond_order": 0.81, "relaxed_force_constant_N_per_m": 348, "ligand's_intrinsic_charge_e": -0.45, "ligand's_Bader_charge_e": -0.6, "electronic_energy_to_part_the_unrelaxed_fragments_kJ_per_mol": 355, "their_relaxation_afterwards_kJ_per_mol": {"the rest": -1, "the ligand": 0}}, "ceilings_on_the_rate": {"method": "A rough ceiling, as no path was searched: the equilibrium constant, times the rate at which the two products would rejoin if every collision of hard spheres 5 Å across did so, and at most kT/h. A barrier to rejoining, a change of spin or the need to line up makes the real rate lower, perhaps by powers of ten. It's the forward rate alone, in the high-pressure limit, so a small molecule at a reactor's pressure can be far slower, and a surface far faster. The rates aren't checked against measurements, and an error of 10 kJ/mol changes one 8-fold at 300 °C. The methods share their entropies, whose error can be tenfold too, and isn't in the spread.", "200 °C": {"log10_of_the_rate_per_s": {"ωB97M-V": -21.2, "PBE0-D3(BJ)": -20.2, "r²SCAN-D4": -20.6, "ωB97M(2)": -22.1, "CCSD(T)": -21.2}, "spread_across_methods_in_powers_of_ten": 1.9, "in_ωB97M-V": {"set_by": "the products' parting", "ΔH_kJ_per_mol": 352, "log10_of_the_prefactor_of_exp(−ΔH/RT)_per_s": 17.7}}, "300 °C": {"log10_of_the_rate_per_s": {"ωB97M-V": -14.4, "PBE0-D3(BJ)": -13.6, "r²SCAN-D4": -14.0, "ωB97M(2)": -15.2, "CCSD(T)": -14.4}, "spread_across_methods_in_powers_of_ten": 1.5, "in_ωB97M-V": {"set_by": "the products' parting", "ΔH_kJ_per_mol": 351, "log10_of_the_prefactor_of_exp(−ΔH/RT)_per_s": 17.6}}, "400 °C": {"log10_of_the_rate_per_s": {"ωB97M-V": -9.7, "PBE0-D3(BJ)": -9.0, "r²SCAN-D4": -9.3, "ωB97M(2)": -10.3, "CCSD(T)": -9.7}, "spread_across_methods_in_powers_of_ten": 1.3, "in_ωB97M-V": {"set_by": "the products' parting", "ΔH_kJ_per_mol": 351, "log10_of_the_prefactor_of_exp(−ΔH/RT)_per_s": 17.5}}}, "species": [{"species": "SbCl2(OH)", "name": "dichloro(hydroxo)antimony", "formula": "HCl2OSb", "spin": "singlet", "starts_relaxed": {"by the learned potential": 24, "by DFT, until clearly higher": 3}, "in_PBE0-D3(BJ)": {"bonds_to_the_centre": [{"ligand": "Cl", "count": 2, "distances_Å": {"Sb–Cl": 2.347}, "bond_order": 0.84, "relaxed_force_constant_N_per_m": 210, "ligand's_intrinsic_charge_e": -0.39}, {"ligand": "OH", "count": 1, "distances_Å": {"Sb–O": 1.932}, "bond_order": 0.81, "relaxed_force_constant_N_per_m": 348, "ligand's_intrinsic_charge_e": -0.45}], "angles_degrees": {"Cl–Sb–Cl": [96], "Cl–Sb–O": [98]}, "centre's_charge_e": {"intrinsic": 1.23, "Bader": 1.73}, "dipole_moment_D": 1.46, "highest_filled_level_eV": -8.61, "orbital_gap_eV": 6.91, "zero_point_energy_kJ_per_mol": 40.7, "entropy_at_298_K_J_per_mol_K": 345, "strongest_harmonic_infrared_bands_[cm⁻¹,km/mol]": [[262, 100], [352, 94], [645, 103], [869, 58], [3863, 83]], "atoms_Å": "Sb 0.000 0.000 0.000; Cl 1.191 -1.564 1.283; Cl 1.436 1.806 0.430; O -1.352 0.430 1.311; H -1.005 0.624 2.187"}}, {"species": "SbCl2", "name": "antimony dichloride", "formula": "Cl2Sb", "spin": "doublet", "⟨S²⟩_in_ωB97M-V": 0.754, "starts_relaxed": {"by the learned potential": 8, "by DFT, until clearly higher": 3}, "in_PBE0-D3(BJ)": {"bonds_to_the_centre": [{"ligand": "Cl", "count": 2, "distances_Å": {"Sb–Cl": 2.336}, "bond_order": 0.94, "relaxed_force_constant_N_per_m": 220, "ligand's_intrinsic_charge_e": -0.35}], "angles_degrees": {"Cl–Sb–Cl": [98]}, "centre's_charge_e": {"intrinsic": 0.7, "Bader": 1.08}, "centre's_intrinsic_spin_population": 0.9, "dipole_moment_D": 2.43, "highest_filled_level_eV": -6.36, "orbital_gap_eV": 3.0, "zero_point_energy_kJ_per_mol": 5.2, "entropy_at_298_K_J_per_mol_K": 310, "strongest_harmonic_infrared_bands_[cm⁻¹,km/mol]": [[126, 2], [361, 79], [379, 32]], "atoms_Å": "Sb 0.000 0.000 0.000; Cl 1.176 -1.853 0.801; Cl -2.117 -0.566 0.812"}}, {"species": "OH", "name": "hydroxyl radical", "formula": "HO", "smiles": "[OH]", "spin": "doublet", "⟨S²⟩_in_ωB97M-V": 0.753}], "run_times": ["search over shapes, conformers and spins, with the learned potential OrbMol-v2, 3 runs (2 to 5 atoms): 14 to 22 s each on 4 vCPUs (AMD EPYC, Intel Xeon).", "PBE0-D3(BJ) relaxations and vibrations, in the DFT code, 3 runs (2 to 5 atoms): 5 to 172 s each on 4 vCPUs (AMD EPYC).", "single points in four functionals, with PBE0's charges and bond orders, in the DFT code, 3 runs (2 to 5 atoms): 8 to 43 s each on 4 vCPUs (AMD EPYC).", "PBE0 single points without and with spin–orbit coupling, in the DFT code, 3 runs (2 to 5 atoms): 4 to 18 s each on 4 vCPUs (AMD EPYC).", "CCSD(T) in a triple-zeta basis, and MP2 in a quadruple-zeta one, in the DFT code, 2 runs (3 to 5 atoms): 17 to 23 s each on 8 vCPUs (AMD EPYC).", "CCSD(T) in a triple-zeta basis, and MP2 in a quadruple-zeta one, in the DFT code (2 atoms): 3 s on 4 vCPUs (AMD EPYC).", "PBE0-D3(BJ) single points of the two unrelaxed fragments, in the DFT code (3 atoms): 8 s on 4 vCPUs (AMD EPYC)."]}